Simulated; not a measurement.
{"formula": "Mg3Se2S", "space_group": "Cc", "property": "point defect", "of": {"defect": "Br on Se's site", "site": ["Se", "4a", 0.3811, 0.0839, 0.1337]}, "method": {"name": "HSE06 supercell at one k-point, with the atoms held where r²SCAN+rVV10 left them after a search in PBEsol, and corrected for its size", "program": "VASP 6.6.1, with our DFT code for the band gap and the permittivities, and pydefect 0.10.1 for the correction", "known_error": "Twenty donors' levels were 0.13 eV from measured ones on average, but the eight deeper than 0.1 eV were 0.3 off and the worst 1.2."}, "notes": ["Only the nearest neighbours are listed, so longer bonds may be left out.", "The remaining notes are on the crystal's structure and ground state.", "The gap in r²SCAN+rVV10 is typically 20 to 30% too narrow, by our tests."], "caution": "Some of these results are doubtful; see the notes after them.", "values": {"host_band_gap_eV": 3.85, "stable_charges": [1, 0], "transition_levels": [{"charges": "+1/0", "above_valence_band_eV": 3.77, "below_conduction_band_eV": 0.08, "kind": "shallow donor"}]}, "structure": {"cell": {"a": 7.143, "b": 12.379, "c": 7.138, "beta": 109.4}, "sites": [["Mg", "4a", 0, 0.0774, 0], ["Mg", "4a", 0.0032, 0.2436, 0.5133], ["Mg", "4a", 0.0176, 0.4162, 0.0138], ["Se", "4a", 0.3811, 0.0839, 0.1337], ["Se", "4a", 0.3824, 0.2525, 0.6336], ["S", "4a", 0.3818, 0.4186, 0.1342]], "relaxed_in": "r²SCAN+rVV10", "starting_structure": "a calculated one from the Alexandria database"}, "ground_state": {"method": "r²SCAN+rVV10", "program": "our DFT code", "energy_above_hull_meV_per_atom": 39, "magnetic_order": "none"}, "notes_on_the_results": {"notes": ["Charges from +1 to −1 were calculated, in a supercell of 48 atoms whose images lie 10.9 Å apart. There, at one mean-value k-point, away from Γ, VASP relaxed twelve defect structures with PBEsol, and then, with r²SCAN+rVV10, the best at each charge that the defect held. A relaxation stops, often at its first step in the second functional, once it is predicted to gain under 4 meV more in the first or 8 meV in the second, and that gain is counted. One that runs out of steps may have up to 50 meV left. The size correction (after Kumagai and Oba) uses a static permittivity of 6.5. Of two sites it is on the one that is lowest at a charge of +1, by 0.00 eV in PBEsol. Its other charges were started only there, and on another site its levels may differ.", "VASP then ran HSE06 on three of the defect's structures and on the perfect cell, with the atoms held. Those are the states that were stable in r²SCAN or might become so, and the hybrid hasn't tested any other charge. The valence-band top is the perfect cell's highest level, moved by r²SCAN's step from its k-point to the true top, and the gap of 3.8 eV is HSE06's by our DFT code.", "As the Fermi level rises through the gap, the defect's charge goes from +1 to 0. (+1/0) is shallow: no deeper state of its electron was found, and a hydrogen-like model with a calculated band mass of 0.24 free-electron masses binds it by roughly 0.076 eV. No negative state was found to be stable in the gap (though the crossing (+1/−1) lies only 0.10 eV inside the conduction band).", "Counting from the valence-band top, the study from r²SCAN+rVV10's energies, in the same gap, has (+1/0) shallow, about 0.076 eV from the conduction-band bottom by a hydrogen-like model.", "At a charge of +1, it has 4 Mg at 2.75 Å, where Se had 4 Mg at 2.56 Å.", "In HSE06 some of the charge is in a band at a charge of 0, so that state is left out.", "These further numbers aren't settled. A state at a charge of 0 isn't counted, since some of the charge is in a band. If it is counted, then by HSE06's own states, at +1, 0 and −1, (+1/0) lies 0.23 eV inside the conduction band. The energy of so spread an electron depends on the cell. At its one k-point, the perfect crystal's lowest empty level lies 0.75 eV above the conduction-band bottom, and the electron gains up to 0.11 eV by exchange with itself.", "A shallow level's depth isn't the hybrid's own, since the model takes its mass and permittivity from the study in r²SCAN. HSE06 often makes so wide a gap too narrow, by a few tenths of an eV or, in the widest, by over 2 eV, so levels may lie further from one edge or both than is given, and one just inside the true gap may be missed."]}, "run_times": {"this_property": ["Our DFT code, r²SCAN single point (12 atoms, 36 k-points): 11 s on 4 vCPUs (Intel Xeon Platinum 8488C).", "Our DFT code, r²SCAN single point (12 atoms, 135 k-points): 3 s on one H100 GPU.", "Our DFT code, r²SCAN single point with band energies, 3 runs (12 atoms): from 11 s (36 k-points, bands at 13 k-points) to 34 s (36 k-points, bands at 78 k-points) on 4 vCPUs, summing to 62 s.", "Our DFT code, HSE06 single point with band energies (12 atoms, 3×3×3 k-mesh, bands at 3 k-points): 65 s on 16 vCPUs (AMD EPYC).", "Our DFT code, r²SCAN DFPT Γ-point phonons, permittivity and Born charges with their ground state (12 atoms, 36 k-points, further k-points of its own for the field's response): 52 s on 16 vCPUs (AMD EPYC).", "pydefect, finite-size charge corrections, 13 runs: 2 to 3 s each on 4 vCPUs, summing to 30 s.", "Its runs, timed or not, include those on the perfect crystal, and the semilocal search for the defect's structures."]}}